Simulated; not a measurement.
{"series": "on α-cristobalite SiO₂(101) with 4.9 single silanols per nm²: first ZrL₄ binds at O–H and loses L as HL; then H₂O replaces the grafted group's L with OH, releasing HL; and in this step H₂O replaces the grafted group's L with OH, releasing HL", "what_changes": "the ligand L", "about": "These values are gathered from the members' own records, and the series may have further members that aren't given here. A pair of members is compared in the methods that have both. The methods disagree on it if two put it in opposite orders, each by more than any stated margin, and it's otherwise too close to tell if one is within that margin. Signs are counted likewise. A percentage is null where the mean size is within the margin. Agreement between methods doesn't show that they're right.", "quantities": [{"quantity": "the barrier from the lowest earlier minimum on the surface to the saddle, in eV", "methods_and_checks": [{"for": ["Cl", "NMe₂"], "about": "Plane-wave PAW DFT on slabs in VASP 6.6.1, with no zero-point terms. A learned potential proposed the structures, r²SCAN+rVV10 converged them, and any other method is a single point on those. This sort of step missed our check against measurements. Against 4 measured apparent activation energies, of silanes with silica's OH and of water with Al–CH₃, with zero-point terms added, r²SCAN+rVV10 was off by 0.27 eV on average (31% of their mean size), and too low in 2. On the same structures the error was 0.26 eV (30%) in HSE06-D3(BJ), 0.28 eV (33%) in rev-vdW-DF2, 0.48 eV (56%) in RPBE. Of 5 differences over 0.3 eV between those cases, r²SCAN+rVV10 had the right sign in 3, and was off by 0.45 eV (55%) on average. One reference was measured in supercritical CO₂, and one is our slope through two measured rates. No barrier of a metal precursor, or on a nitride, was checked. As a rough test of energies, one molecule's ligand exchanges in r²SCAN+rVV10 released this share of a whole cycle's measured heat, which includes the film's condensation: 72% for Al₂O₃. These checks, and any counts of repeated searches, are from calculations in our DFT code, another code. On our DFT code's structures for 81 cases, VASP's barriers and energies differed from that code's by a mean 0.016 eV in r²SCAN+rVV10 (1.4% of their mean size), by 0.009 eV or less in HSE06-D3(BJ) and RPBE (under 1%), and by 0.031 eV in rev-vdW-DF2 (3%). In the 38 quickest of 64 cases that were repeated whole, r²SCAN+rVV10's values differed by a median 0.013 eV (1%). But three of those searches ended with another path or site, and had values up to fourfold, or 1.5 eV, apart. RPBE has no dispersion term, so can put a state that dispersion binds, as it does a large adsorbed molecule, far too high. The methods' agreement is therefore also counted without it."}, {"for": ["NEtMe"], "about": "Plane-wave PAW DFT on slabs in VASP 6.6.1, with no zero-point terms. A learned potential proposed the structures, r²SCAN+rVV10 converged them, and any other method is a single point on those. This sort of step missed our check against measurements. Against 4 measured apparent activation energies, of silanes with silica's OH and of water with Al–CH₃, with zero-point terms added, r²SCAN+rVV10 was off by 0.27 eV on average (31% of their mean size), and too low in 2. On the same structures the error was 0.26 eV (30%) in HSE06-D3(BJ), 0.28 eV (33%) in rev-vdW-DF2, 0.48 eV (56%) in RPBE. Of 5 differences over 0.3 eV between those cases, r²SCAN+rVV10 had the right sign in 3, and was off by 0.45 eV (55%) on average. One reference was measured in supercritical CO₂, and one is our slope through two measured rates. No barrier of a metal precursor, or on a nitride, was checked. As a rough test of energies, one molecule's ligand exchanges in r²SCAN+rVV10 released this share of a whole cycle's measured heat, which includes the film's condensation: 72% for Al₂O₃. These checks, and any counts of repeated searches, are from calculations in our DFT code, another code. On our DFT code's structures for 81 cases, VASP's barriers and energies differed from that code's by a mean 0.016 eV in r²SCAN+rVV10 (1.4% of their mean size), by 0.009 eV or less in HSE06-D3(BJ) and RPBE (under 1%), and by 0.031 eV in rev-vdW-DF2 (3%). In the 38 quickest of 64 cases that were repeated whole, r²SCAN+rVV10's values differed by a median 0.013 eV (1%). But three of those searches ended with another path or site, and had values up to fourfold, or 1.5 eV, apart. RPBE has no dispersion term, so can put a state that dispersion binds, as it does a large adsorbed molecule, far too high. The methods' agreement is therefore also counted without it. A value “on a cluster” is a hybrid's on the slab, corrected to the named method on a cluster that is cut from it, and so isn't independent of that hybrid's."}], "members": [{"member": "Cl", "note": "Its own record lists a doubt. Its saddle is very loose, or another motion's.", "r²SCAN+rVV10": 1.13, "HSE06-D3(BJ)": 1.14, "rev-vdW-DF2": 1.08, "RPBE": 0.95}, {"member": "NEtMe", "r²SCAN+rVV10": 0.29, "HSE06-D3(BJ)": 0.39, "rev-vdW-DF2": 0.34, "RPBE": 0.67, "ωB97M-V on a cluster": 0.39}, {"member": "NMe₂", "note": "Its own record lists a doubt.", "r²SCAN+rVV10": 0.4, "HSE06-D3(BJ)": 0.41, "rev-vdW-DF2": 0.42, "RPBE": 0.4}], "agreement": {"margin": 0.03, "all methods but RPBE and ωB97M-V on a cluster": {"on_each_member's_sign": {"agree": 3, "disagree": 0}, "on_each_pair's_order": {"agree": 2, "disagree": 0, "too_close_to_tell": 1}}, "all methods": {"on_each_member's_sign": {"agree": 3, "disagree": 0}, "on_each_pair's_order": {"agree": 2, "disagree": 1}}, "HSE06-D3(BJ) against r²SCAN+rVV10": {"on_each_member's_sign": {"agree": 3, "disagree": 0}, "on_each_pair's_order": {"agree": 2, "disagree": 0, "too_close_to_tell": 1}, "mean_difference": 0.04, "mean_absolute_difference_as_percent_of_the_mean_size": 6.6, "mean_absolute_difference_in_changes_between_members_as_percent_of_their_mean_size": 10.7}, "rev-vdW-DF2 against r²SCAN+rVV10": {"on_each_member's_sign": {"agree": 3, "disagree": 0}, "on_each_pair's_order": {"agree": 3, "disagree": 0}, "mean_difference": 0.00667, "mean_absolute_difference_as_percent_of_the_mean_size": 6.6, "mean_absolute_difference_in_changes_between_members_as_percent_of_their_mean_size": 11.9}, "RPBE against r²SCAN+rVV10": {"on_each_member's_sign": {"agree": 3, "disagree": 0}, "on_each_pair's_order": {"agree": 2, "disagree": 1}, "mean_difference": 0.0667, "mean_absolute_difference_as_percent_of_the_mean_size": 30.8, "mean_absolute_difference_in_changes_between_members_as_percent_of_their_mean_size": 66.7}}}, {"quantity": "the largest rise on the whole way from the reactants to the products, any desorption included, in eV", "methods_and_checks": [{"for": ["Cl", "NMe₂"], "about": "Plane-wave PAW DFT on slabs in VASP 6.6.1, with no zero-point terms. A learned potential proposed the structures, r²SCAN+rVV10 converged them, and any other method is a single point on those. This sort of step missed our check against measurements. Against 4 measured apparent activation energies, of silanes with silica's OH and of water with Al–CH₃, with zero-point terms added, r²SCAN+rVV10 was off by 0.27 eV on average (31% of their mean size), and too low in 2. On the same structures the error was 0.26 eV (30%) in HSE06-D3(BJ), 0.28 eV (33%) in rev-vdW-DF2, 0.48 eV (56%) in RPBE. Of 5 differences over 0.3 eV between those cases, r²SCAN+rVV10 had the right sign in 3, and was off by 0.45 eV (55%) on average. One reference was measured in supercritical CO₂, and one is our slope through two measured rates. No barrier of a metal precursor, or on a nitride, was checked. As a rough test of energies, one molecule's ligand exchanges in r²SCAN+rVV10 released this share of a whole cycle's measured heat, which includes the film's condensation: 72% for Al₂O₃. These checks, and any counts of repeated searches, are from calculations in our DFT code, another code. On our DFT code's structures for 81 cases, VASP's barriers and energies differed from that code's by a mean 0.016 eV in r²SCAN+rVV10 (1.4% of their mean size), by 0.009 eV or less in HSE06-D3(BJ) and RPBE (under 1%), and by 0.031 eV in rev-vdW-DF2 (3%). In the 38 quickest of 64 cases that were repeated whole, r²SCAN+rVV10's values differed by a median 0.013 eV (1%). But three of those searches ended with another path or site, and had values up to fourfold, or 1.5 eV, apart. RPBE has no dispersion term, so can put a state that dispersion binds, as it does a large adsorbed molecule, far too high. The methods' agreement is therefore also counted without it."}, {"for": ["NEtMe"], "about": "Plane-wave PAW DFT on slabs in VASP 6.6.1, with no zero-point terms. A learned potential proposed the structures, r²SCAN+rVV10 converged them, and any other method is a single point on those. This sort of step missed our check against measurements. Against 4 measured apparent activation energies, of silanes with silica's OH and of water with Al–CH₃, with zero-point terms added, r²SCAN+rVV10 was off by 0.27 eV on average (31% of their mean size), and too low in 2. On the same structures the error was 0.26 eV (30%) in HSE06-D3(BJ), 0.28 eV (33%) in rev-vdW-DF2, 0.48 eV (56%) in RPBE. Of 5 differences over 0.3 eV between those cases, r²SCAN+rVV10 had the right sign in 3, and was off by 0.45 eV (55%) on average. One reference was measured in supercritical CO₂, and one is our slope through two measured rates. No barrier of a metal precursor, or on a nitride, was checked. As a rough test of energies, one molecule's ligand exchanges in r²SCAN+rVV10 released this share of a whole cycle's measured heat, which includes the film's condensation: 72% for Al₂O₃. These checks, and any counts of repeated searches, are from calculations in our DFT code, another code. On our DFT code's structures for 81 cases, VASP's barriers and energies differed from that code's by a mean 0.016 eV in r²SCAN+rVV10 (1.4% of their mean size), by 0.009 eV or less in HSE06-D3(BJ) and RPBE (under 1%), and by 0.031 eV in rev-vdW-DF2 (3%). In the 38 quickest of 64 cases that were repeated whole, r²SCAN+rVV10's values differed by a median 0.013 eV (1%). But three of those searches ended with another path or site, and had values up to fourfold, or 1.5 eV, apart. RPBE has no dispersion term, so can put a state that dispersion binds, as it does a large adsorbed molecule, far too high. The methods' agreement is therefore also counted without it. A value “on a cluster” is a hybrid's on the slab, corrected to the named method on a cluster that is cut from it, and so isn't independent of that hybrid's."}], "members": [{"member": "Cl", "note": "Its own record lists a doubt.", "r²SCAN+rVV10": 1.41, "HSE06-D3(BJ)": 1.35, "rev-vdW-DF2": 1.29, "RPBE": 0.95}, {"member": "NEtMe", "r²SCAN+rVV10": 0.95, "HSE06-D3(BJ)": 0.89, "rev-vdW-DF2": 0.86, "RPBE": 0.67, "ωB97M-V on a cluster": 0.87}, {"member": "NMe₂", "note": "Its own record lists a doubt.", "r²SCAN+rVV10": 0.96, "HSE06-D3(BJ)": 0.85, "rev-vdW-DF2": 0.87, "RPBE": 0.4}], "agreement": {"margin": 0.03, "all methods but RPBE and ωB97M-V on a cluster": {"on_each_member's_sign": {"agree": 3, "disagree": 0}, "on_each_pair's_order": {"agree": 2, "disagree": 0, "too_close_to_tell": 1}}, "all methods": {"on_each_member's_sign": {"agree": 3, "disagree": 0}, "on_each_pair's_order": {"agree": 2, "disagree": 0, "too_close_to_tell": 1}}, "HSE06-D3(BJ) against r²SCAN+rVV10": {"on_each_member's_sign": {"agree": 3, "disagree": 0}, "on_each_pair's_order": {"agree": 2, "disagree": 0, "too_close_to_tell": 1}, "mean_difference": -0.0767, "mean_absolute_difference_as_percent_of_the_mean_size": 6.9, "mean_absolute_difference_in_changes_between_members_as_percent_of_their_mean_size": 10.9}, "rev-vdW-DF2 against r²SCAN+rVV10": {"on_each_member's_sign": {"agree": 3, "disagree": 0}, "on_each_pair's_order": {"agree": 2, "disagree": 0, "too_close_to_tell": 1}, "mean_difference": -0.1, "mean_absolute_difference_as_percent_of_the_mean_size": 9.0, "mean_absolute_difference_in_changes_between_members_as_percent_of_their_mean_size": 6.5}, "RPBE against r²SCAN+rVV10": {"on_each_member's_sign": {"agree": 3, "disagree": 0}, "on_each_pair's_order": {"agree": 2, "disagree": 0, "too_close_to_tell": 1}, "mean_difference": -0.433, "mean_absolute_difference_as_percent_of_the_mean_size": 39.2, "mean_absolute_difference_in_changes_between_members_as_percent_of_their_mean_size": 60.9}}}, {"quantity": "the saddle's energy from the gas, in eV", "methods_and_checks": [{"for": ["Cl", "NMe₂"], "about": "Plane-wave PAW DFT on slabs in VASP 6.6.1, with no zero-point terms. A learned potential proposed the structures, r²SCAN+rVV10 converged them, and any other method is a single point on those. This sort of step missed our check against measurements. Against 4 measured apparent activation energies, of silanes with silica's OH and of water with Al–CH₃, with zero-point terms added, r²SCAN+rVV10 was off by 0.27 eV on average (31% of their mean size), and too low in 2. On the same structures the error was 0.26 eV (30%) in HSE06-D3(BJ), 0.28 eV (33%) in rev-vdW-DF2, 0.48 eV (56%) in RPBE. Of 5 differences over 0.3 eV between those cases, r²SCAN+rVV10 had the right sign in 3, and was off by 0.45 eV (55%) on average. One reference was measured in supercritical CO₂, and one is our slope through two measured rates. No barrier of a metal precursor, or on a nitride, was checked. As a rough test of energies, one molecule's ligand exchanges in r²SCAN+rVV10 released this share of a whole cycle's measured heat, which includes the film's condensation: 72% for Al₂O₃. These checks, and any counts of repeated searches, are from calculations in our DFT code, another code. On our DFT code's structures for 81 cases, VASP's barriers and energies differed from that code's by a mean 0.016 eV in r²SCAN+rVV10 (1.4% of their mean size), by 0.009 eV or less in HSE06-D3(BJ) and RPBE (under 1%), and by 0.031 eV in rev-vdW-DF2 (3%). In the 38 quickest of 64 cases that were repeated whole, r²SCAN+rVV10's values differed by a median 0.013 eV (1%). But three of those searches ended with another path or site, and had values up to fourfold, or 1.5 eV, apart. RPBE has no dispersion term, so can put a state that dispersion binds, as it does a large adsorbed molecule, far too high. The methods' agreement is therefore also counted without it."}, {"for": ["NEtMe"], "about": "Plane-wave PAW DFT on slabs in VASP 6.6.1, with no zero-point terms. A learned potential proposed the structures, r²SCAN+rVV10 converged them, and any other method is a single point on those. This sort of step missed our check against measurements. Against 4 measured apparent activation energies, of silanes with silica's OH and of water with Al–CH₃, with zero-point terms added, r²SCAN+rVV10 was off by 0.27 eV on average (31% of their mean size), and too low in 2. On the same structures the error was 0.26 eV (30%) in HSE06-D3(BJ), 0.28 eV (33%) in rev-vdW-DF2, 0.48 eV (56%) in RPBE. Of 5 differences over 0.3 eV between those cases, r²SCAN+rVV10 had the right sign in 3, and was off by 0.45 eV (55%) on average. One reference was measured in supercritical CO₂, and one is our slope through two measured rates. No barrier of a metal precursor, or on a nitride, was checked. As a rough test of energies, one molecule's ligand exchanges in r²SCAN+rVV10 released this share of a whole cycle's measured heat, which includes the film's condensation: 72% for Al₂O₃. These checks, and any counts of repeated searches, are from calculations in our DFT code, another code. On our DFT code's structures for 81 cases, VASP's barriers and energies differed from that code's by a mean 0.016 eV in r²SCAN+rVV10 (1.4% of their mean size), by 0.009 eV or less in HSE06-D3(BJ) and RPBE (under 1%), and by 0.031 eV in rev-vdW-DF2 (3%). In the 38 quickest of 64 cases that were repeated whole, r²SCAN+rVV10's values differed by a median 0.013 eV (1%). But three of those searches ended with another path or site, and had values up to fourfold, or 1.5 eV, apart. RPBE has no dispersion term, so can put a state that dispersion binds, as it does a large adsorbed molecule, far too high. The methods' agreement is therefore also counted without it. A value “on a cluster” is a hybrid's on the slab, corrected to the named method on a cluster that is cut from it, and so isn't independent of that hybrid's."}], "members": [{"member": "Cl", "note": "Its own record lists a doubt. Its saddle is very loose, or another motion's.", "r²SCAN+rVV10": -0.01, "HSE06-D3(BJ)": 0.11, "rev-vdW-DF2": 0.03, "RPBE": 0.36}, {"member": "NEtMe", "r²SCAN+rVV10": -0.57, "HSE06-D3(BJ)": -0.45, "rev-vdW-DF2": -0.47, "RPBE": 0.24, "ωB97M-V on a cluster": -0.42}, {"member": "NMe₂", "note": "Its own record lists a doubt.", "r²SCAN+rVV10": -0.45, "HSE06-D3(BJ)": -0.29, "rev-vdW-DF2": -0.36, "RPBE": 0.15}], "agreement": {"margin": 0.03, "all methods but RPBE and ωB97M-V on a cluster": {"on_each_member's_sign": {"agree": 2, "disagree": 0, "too_close_to_tell": 1}, "on_each_pair's_order": {"agree": 3, "disagree": 0}}, "all methods": {"on_each_member's_sign": {"agree": 0, "disagree": 2, "too_close_to_tell": 1}, "on_each_pair's_order": {"agree": 2, "disagree": 1}}, "HSE06-D3(BJ) against r²SCAN+rVV10": {"on_each_member's_sign": {"agree": 2, "disagree": 0, "too_close_to_tell": 1}, "on_each_pair's_order": {"agree": 3, "disagree": 0}, "mean_difference": 0.133, "mean_absolute_difference_as_percent_of_the_mean_size": 38.8, "mean_absolute_difference_in_changes_between_members_as_percent_of_their_mean_size": 7.1}, "rev-vdW-DF2 against r²SCAN+rVV10": {"on_each_member's_sign": {"agree": 2, "disagree": 0, "too_close_to_tell": 1}, "on_each_pair's_order": {"agree": 3, "disagree": 0}, "mean_difference": 0.0767, "mean_absolute_difference_as_percent_of_the_mean_size": 22.3, "mean_absolute_difference_in_changes_between_members_as_percent_of_their_mean_size": 10.7}, "RPBE against r²SCAN+rVV10": {"on_each_member's_sign": {"agree": 0, "disagree": 2, "too_close_to_tell": 1}, "on_each_pair's_order": {"agree": 2, "disagree": 1}, "mean_difference": 0.593, "mean_absolute_difference_as_percent_of_the_mean_size": 172.8, "mean_absolute_difference_in_changes_between_members_as_percent_of_their_mean_size": 78.6}}}, {"quantity": "the adsorption energy, in eV", "methods_and_checks": [{"for": ["Cl", "NMe₂"], "about": "Plane-wave PAW DFT on slabs in VASP 6.6.1, with no zero-point terms. A learned potential proposed the structures, r²SCAN+rVV10 converged them, and any other method is a single point on those. This sort of step missed our check against measurements. Against 4 measured apparent activation energies, of silanes with silica's OH and of water with Al–CH₃, with zero-point terms added, r²SCAN+rVV10 was off by 0.27 eV on average (31% of their mean size), and too low in 2. On the same structures the error was 0.26 eV (30%) in HSE06-D3(BJ), 0.28 eV (33%) in rev-vdW-DF2, 0.48 eV (56%) in RPBE. Of 5 differences over 0.3 eV between those cases, r²SCAN+rVV10 had the right sign in 3, and was off by 0.45 eV (55%) on average. One reference was measured in supercritical CO₂, and one is our slope through two measured rates. No barrier of a metal precursor, or on a nitride, was checked. As a rough test of energies, one molecule's ligand exchanges in r²SCAN+rVV10 released this share of a whole cycle's measured heat, which includes the film's condensation: 72% for Al₂O₃. These checks, and any counts of repeated searches, are from calculations in our DFT code, another code. On our DFT code's structures for 81 cases, VASP's barriers and energies differed from that code's by a mean 0.016 eV in r²SCAN+rVV10 (1.4% of their mean size), by 0.009 eV or less in HSE06-D3(BJ) and RPBE (under 1%), and by 0.031 eV in rev-vdW-DF2 (3%). In the 38 quickest of 64 cases that were repeated whole, r²SCAN+rVV10's values differed by a median 0.013 eV (1%). But three of those searches ended with another path or site, and had values up to fourfold, or 1.5 eV, apart. RPBE has no dispersion term, so can put a state that dispersion binds, as it does a large adsorbed molecule, far too high. The methods' agreement is therefore also counted without it."}, {"for": ["NEtMe"], "about": "Plane-wave PAW DFT on slabs in VASP 6.6.1, with no zero-point terms. A learned potential proposed the structures, r²SCAN+rVV10 converged them, and any other method is a single point on those. This sort of step missed our check against measurements. Against 4 measured apparent activation energies, of silanes with silica's OH and of water with Al–CH₃, with zero-point terms added, r²SCAN+rVV10 was off by 0.27 eV on average (31% of their mean size), and too low in 2. On the same structures the error was 0.26 eV (30%) in HSE06-D3(BJ), 0.28 eV (33%) in rev-vdW-DF2, 0.48 eV (56%) in RPBE. Of 5 differences over 0.3 eV between those cases, r²SCAN+rVV10 had the right sign in 3, and was off by 0.45 eV (55%) on average. One reference was measured in supercritical CO₂, and one is our slope through two measured rates. No barrier of a metal precursor, or on a nitride, was checked. As a rough test of energies, one molecule's ligand exchanges in r²SCAN+rVV10 released this share of a whole cycle's measured heat, which includes the film's condensation: 72% for Al₂O₃. These checks, and any counts of repeated searches, are from calculations in our DFT code, another code. On our DFT code's structures for 81 cases, VASP's barriers and energies differed from that code's by a mean 0.016 eV in r²SCAN+rVV10 (1.4% of their mean size), by 0.009 eV or less in HSE06-D3(BJ) and RPBE (under 1%), and by 0.031 eV in rev-vdW-DF2 (3%). In the 38 quickest of 64 cases that were repeated whole, r²SCAN+rVV10's values differed by a median 0.013 eV (1%). But three of those searches ended with another path or site, and had values up to fourfold, or 1.5 eV, apart. RPBE has no dispersion term, so can put a state that dispersion binds, as it does a large adsorbed molecule, far too high. The methods' agreement is therefore also counted without it. A value “on a cluster” is a hybrid's on the slab, corrected to the named method on a cluster that is cut from it, and so isn't independent of that hybrid's."}], "members": [{"member": "Cl", "note": "Its own record lists a doubt.", "r²SCAN+rVV10": -1.14, "HSE06-D3(BJ)": -1.02, "rev-vdW-DF2": -1.05, "RPBE": -0.59}, {"member": "NEtMe", "r²SCAN+rVV10": -0.86, "HSE06-D3(BJ)": -0.84, "rev-vdW-DF2": -0.81, "RPBE": -0.43, "ωB97M-V on a cluster": -0.81}, {"member": "NMe₂", "note": "Its own record lists a doubt.", "r²SCAN+rVV10": -0.85, "HSE06-D3(BJ)": -0.7, "rev-vdW-DF2": -0.78, "RPBE": -0.25}], "agreement": {"margin": 0.03, "all methods but RPBE and ωB97M-V on a cluster": {"on_each_member's_sign": {"agree": 3, "disagree": 0}, "on_each_pair's_order": {"agree": 2, "disagree": 0, "too_close_to_tell": 1}}, "all methods": {"on_each_member's_sign": {"agree": 3, "disagree": 0}, "on_each_pair's_order": {"agree": 2, "disagree": 0, "too_close_to_tell": 1}}, "HSE06-D3(BJ) against r²SCAN+rVV10": {"on_each_member's_sign": {"agree": 3, "disagree": 0}, "on_each_pair's_order": {"agree": 2, "disagree": 0, "too_close_to_tell": 1}, "mean_difference": 0.0967, "mean_absolute_difference_as_percent_of_the_mean_size": 10.2, "mean_absolute_difference_in_changes_between_members_as_percent_of_their_mean_size": 44.8}, "rev-vdW-DF2 against r²SCAN+rVV10": {"on_each_member's_sign": {"agree": 3, "disagree": 0}, "on_each_pair's_order": {"agree": 2, "disagree": 0, "too_close_to_tell": 1}, "mean_difference": 0.07, "mean_absolute_difference_as_percent_of_the_mean_size": 7.4, "mean_absolute_difference_in_changes_between_members_as_percent_of_their_mean_size": 13.8}, "RPBE against r²SCAN+rVV10": {"on_each_member's_sign": {"agree": 3, "disagree": 0}, "on_each_pair's_order": {"agree": 2, "disagree": 0, "too_close_to_tell": 1}, "mean_difference": 0.527, "mean_absolute_difference_as_percent_of_the_mean_size": 55.4, "mean_absolute_difference_in_changes_between_members_as_percent_of_their_mean_size": 58.6}}}, {"quantity": "the reaction energy, in eV", "methods_and_checks": [{"for": ["Cl", "NMe₂"], "about": "Plane-wave PAW DFT on slabs in VASP 6.6.1, with no zero-point terms. A learned potential proposed the structures, r²SCAN+rVV10 converged them, and any other method is a single point on those. This sort of step missed our check against measurements. Against 4 measured apparent activation energies, of silanes with silica's OH and of water with Al–CH₃, with zero-point terms added, r²SCAN+rVV10 was off by 0.27 eV on average (31% of their mean size), and too low in 2. On the same structures the error was 0.26 eV (30%) in HSE06-D3(BJ), 0.28 eV (33%) in rev-vdW-DF2, 0.48 eV (56%) in RPBE. Of 5 differences over 0.3 eV between those cases, r²SCAN+rVV10 had the right sign in 3, and was off by 0.45 eV (55%) on average. One reference was measured in supercritical CO₂, and one is our slope through two measured rates. No barrier of a metal precursor, or on a nitride, was checked. As a rough test of energies, one molecule's ligand exchanges in r²SCAN+rVV10 released this share of a whole cycle's measured heat, which includes the film's condensation: 72% for Al₂O₃. These checks, and any counts of repeated searches, are from calculations in our DFT code, another code. On our DFT code's structures for 81 cases, VASP's barriers and energies differed from that code's by a mean 0.016 eV in r²SCAN+rVV10 (1.4% of their mean size), by 0.009 eV or less in HSE06-D3(BJ) and RPBE (under 1%), and by 0.031 eV in rev-vdW-DF2 (3%). In the 38 quickest of 64 cases that were repeated whole, r²SCAN+rVV10's values differed by a median 0.013 eV (1%). But three of those searches ended with another path or site, and had values up to fourfold, or 1.5 eV, apart. RPBE has no dispersion term, so can put a state that dispersion binds, as it does a large adsorbed molecule, far too high. The methods' agreement is therefore also counted without it."}, {"for": ["NEtMe"], "about": "Plane-wave PAW DFT on slabs in VASP 6.6.1, with no zero-point terms. A learned potential proposed the structures, r²SCAN+rVV10 converged them, and any other method is a single point on those. This sort of step missed our check against measurements. Against 4 measured apparent activation energies, of silanes with silica's OH and of water with Al–CH₃, with zero-point terms added, r²SCAN+rVV10 was off by 0.27 eV on average (31% of their mean size), and too low in 2. On the same structures the error was 0.26 eV (30%) in HSE06-D3(BJ), 0.28 eV (33%) in rev-vdW-DF2, 0.48 eV (56%) in RPBE. Of 5 differences over 0.3 eV between those cases, r²SCAN+rVV10 had the right sign in 3, and was off by 0.45 eV (55%) on average. One reference was measured in supercritical CO₂, and one is our slope through two measured rates. No barrier of a metal precursor, or on a nitride, was checked. As a rough test of energies, one molecule's ligand exchanges in r²SCAN+rVV10 released this share of a whole cycle's measured heat, which includes the film's condensation: 72% for Al₂O₃. These checks, and any counts of repeated searches, are from calculations in our DFT code, another code. On our DFT code's structures for 81 cases, VASP's barriers and energies differed from that code's by a mean 0.016 eV in r²SCAN+rVV10 (1.4% of their mean size), by 0.009 eV or less in HSE06-D3(BJ) and RPBE (under 1%), and by 0.031 eV in rev-vdW-DF2 (3%). In the 38 quickest of 64 cases that were repeated whole, r²SCAN+rVV10's values differed by a median 0.013 eV (1%). But three of those searches ended with another path or site, and had values up to fourfold, or 1.5 eV, apart. RPBE has no dispersion term, so can put a state that dispersion binds, as it does a large adsorbed molecule, far too high. The methods' agreement is therefore also counted without it. A value “on a cluster” is a hybrid's on the slab, corrected to the named method on a cluster that is cut from it, and so isn't independent of that hybrid's."}], "members": [{"member": "Cl", "note": "Its own record lists a doubt.", "r²SCAN+rVV10": 0.27, "HSE06-D3(BJ)": 0.33, "rev-vdW-DF2": 0.25, "RPBE": 0.26}, {"member": "NEtMe", "r²SCAN+rVV10": -0.64, "HSE06-D3(BJ)": -0.66, "rev-vdW-DF2": -0.6, "RPBE": -1.1, "ωB97M-V on a cluster": -0.76}, {"member": "NMe₂", "note": "Its own record lists a doubt.", "r²SCAN+rVV10": -0.67, "HSE06-D3(BJ)": -0.65, "rev-vdW-DF2": -0.63, "RPBE": -1.02}], "agreement": {"margin": 0.03, "all methods but RPBE and ωB97M-V on a cluster": {"on_each_member's_sign": {"agree": 3, "disagree": 0}, "on_each_pair's_order": {"agree": 2, "disagree": 0, "too_close_to_tell": 1}}, "all methods": {"on_each_member's_sign": {"agree": 3, "disagree": 0}, "on_each_pair's_order": {"agree": 2, "disagree": 0, "too_close_to_tell": 1}}, "HSE06-D3(BJ) against r²SCAN+rVV10": {"on_each_member's_sign": {"agree": 3, "disagree": 0}, "on_each_pair's_order": {"agree": 2, "disagree": 0, "too_close_to_tell": 1}, "mean_difference": 0.02, "mean_absolute_difference_as_percent_of_the_mean_size": 6.3, "mean_absolute_difference_in_changes_between_members_as_percent_of_their_mean_size": 8.5}, "rev-vdW-DF2 against r²SCAN+rVV10": {"on_each_member's_sign": {"agree": 3, "disagree": 0}, "on_each_pair's_order": {"agree": 2, "disagree": 0, "too_close_to_tell": 1}, "mean_difference": 0.02, "mean_absolute_difference_as_percent_of_the_mean_size": 6.3, "mean_absolute_difference_in_changes_between_members_as_percent_of_their_mean_size": 6.4}, "RPBE against r²SCAN+rVV10": {"on_each_member's_sign": {"agree": 3, "disagree": 0}, "on_each_pair's_order": {"agree": 2, "disagree": 0, "too_close_to_tell": 1}, "mean_difference": -0.273, "mean_absolute_difference_as_percent_of_the_mean_size": 51.9, "mean_absolute_difference_in_changes_between_members_as_percent_of_their_mean_size": 47.9}}}]}